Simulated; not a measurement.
{"conductor": "W (bcc)", "boundary": "Σ9 (110) twist boundary", "disorientation_deg": 38.9, "series": ["The resistance of grain boundaries in W (bcc): twist on (110)", "The resistance of the Σ9 (110) twist boundary in cubic conductors"], "method": "Landauer transmission at zero bias between two semi-infinite perfect crystals, from plane-wave PAW DFT in our DFT code, in r²SCAN, PBEsol, LAK (the meta-GGA of Lebeda, Aschebrock and Kümmel) and PBEsol+SOC (with spin–orbit coupling), all on one structure. The junction's potential comes from a slab of 207 atoms, with about 15 Å or more of each crystal, k-points that span 38 Å or more, a Gaussian smearing of 0.1 eV and no search for lower electronic states. Each crystal's potential comes from a bulk run of its own. The plane waves fade out smoothly around 330 eV in r²SCAN, 330 eV in PBEsol, 570 eV in LAK and 330 eV in PBEsol+SOC. The conductance per area, G, is averaged over the electrons' energies at 300 K, with the atoms at rest, and is summed over 712 inequivalent k-points in r²SCAN, which the program refined. With G₁ and G₂ the perfect crystals' ballistic conductances, the specific resistance is 1/G − (1/G₁ + 1/G₂)/2, a formula that takes the arriving electrons' directions to be randomised. 1 fΩ m² is 10⁻¹⁵ Ω m². In r²SCAN, PBEsol, LAK and PBEsol+SOC we left out the program's second self-consistent run, at 300 K and on refined k-points.", "structure_found_by": "The clean boundary is flat, ordered and at 0 K. 1,617 trials on interatomic potentials, ranked by the learned potential PET-MAD, proposed its forms. r²SCAN relaxed the best in a periodic bicrystal, whose boundaries are about 15 Å apart, and this is the lowest that ended soundly, or the simplest that ties with it. It was then set between two perfect crystals at r²SCAN's lattice, which were held at the offset of that bicrystal's grains, and r²SCAN relaxed the 20 Å between them again, in a slab with about 7 Å or more of each.", "tests": "On 15 ordered grain boundaries in 11 conductors, 25 Å of each crystal in the slab changed the resistance by at most 0.5%. Relaxing a region about 10 Å thicker around each of those boundaries changed its resistance by at most 2%. As a second code, SIESTA with TBtrans repeated 200 of our smaller ordered boundaries in PBEsol, on the same structures and by the same formula. Of those, 95 had a guest, and 183 were drawn at random. It gave no result on 2 more. Our DFT code's whole resistance differed from SIESTA's by a median 1.3%, and by at most 20%.", "lab_check": "This method missed its lab check. As a share of what measured polycrystals show for each boundary crossed, which is itself uncertain by up to twofold, the median resistance of clean coincidence boundaries was about 90% in Al, 20% in Cu and 20% in Ni. Against less certain measurements it was about 50% in Au and 80% in Mo. Aluminium's coherent twin resisted 9 times as much as in its one measurement, in each of two programs. Earlier studies by this method missed too, as real boundaries in bulk metals resisted more than the calculated ones.", "results": {"r²SCAN": {"specific_resistance_fOhm_m2": 1.92, "conductance_per_fOhm_m2": 0.3163, "perfect_crystal's_ballistic_conductance_per_fOhm_m2": 0.803, "percent_of_channels_reflected": 60.6, "percent_that_must_reflect_for_want_of_a_channel_at_the_same_wavevector_of_this_cell": 12.0, "program's_estimate_of_the_k_sum's_error_in_the_conductance_percent": 0.7}, "PBEsol": {"specific_resistance_fOhm_m2": 1.75, "conductance_per_fOhm_m2": 0.3467, "perfect_crystal's_ballistic_conductance_per_fOhm_m2": 0.886, "percent_of_channels_reflected": 60.8, "percent_that_must_reflect_for_want_of_a_channel_at_the_same_wavevector_of_this_cell": 13.0, "program's_estimate_of_the_k_sum's_error_in_the_conductance_percent": 0.7}, "LAK": {"specific_resistance_fOhm_m2": 2.3, "conductance_per_fOhm_m2": 0.2678, "perfect_crystal's_ballistic_conductance_per_fOhm_m2": 0.699, "percent_of_channels_reflected": 61.7, "percent_that_must_reflect_for_want_of_a_channel_at_the_same_wavevector_of_this_cell": 13.0, "program's_estimate_of_the_k_sum's_error_in_the_conductance_percent": 0.8}, "PBEsol+SOC": {"specific_resistance_fOhm_m2": 1.96, "conductance_per_fOhm_m2": 0.3034, "perfect_crystal's_ballistic_conductance_per_fOhm_m2": 0.751, "percent_of_channels_reflected": 59.6, "percent_that_must_reflect_for_want_of_a_channel_at_the_same_wavevector_of_this_cell": 12.0, "program's_estimate_of_the_k_sum's_error_in_the_conductance_percent": 0.7}}, "range_across_methods_as_percent_of_their_mean": 27.6, "resistivity_that_one_such_boundary_across_a_line_every_10_nm_would_add_uOhm_cm": {"r²SCAN": 19.2, "PBEsol": 17.5, "LAK": 23.0, "PBEsol+SOC": 19.6}, "copper_calculated_likewise": {"boundary": "Σ5 (210)[001] symmetric tilt boundary", "specific_resistance_fOhm_m2": {"r²SCAN": 0.142, "PBEsol": 0.14, "LAK": 0.146}, "this_boundary's_over_that": {"r²SCAN": 14, "PBEsol": 12, "LAK": 16}}, "the_boundary": {"about": "In r²SCAN, for the clean boundary in the periodic bicrystal. A bond joins atoms within 3.83 Å. An atom is disturbed if its neighbours lie, as a root mean square, over a tenth of the shortest bond from their places in either grain.", "lattice_constants_A": [3.169, 3.169, 3.169], "energy_J_m2": 1.603, "excess_volume_A3_per_A2": 0.16, "repeat's_area_A2": 63.9, "the_boundary's_plane_is": "no mirror or glide plane", "disturbed_atoms_per_nm2": 28.2, "net_bonds_missing_per_nm2": 6.3, "shortest_distances_A": {"bicrystal": {"W–W": 2.57}, "bulk": {"W–W": 2.74}}}, "its_electrons": {"method": "r²SCAN", "percent_reflected_at_0.15_eV_below_the_Fermi_level_at_it_and_0.15_eV_above": [60, 61, 62], "least_and_most_Bader_charge_e": {"between_the_crystals": {"W": [-0.05, 0.07]}, "in_the_lower_crystal": {"W": 0.01}}}, "structure": {"repeat_in_the_plane_A": [[6.7224, 4.7535, 0.0], [-6.7224, 4.7535, 0.0]], "lower_crystal": {"fills_the_heights_below_A": 3.44, "vectors_A": [[0.7469, -2.6408, 0.0], [2.2408, 1.5845, 0.0], [-1.4939, 0.5282, 2.2408]], "atoms_A": [["W", 2.988, 3.697, 6.801]]}, "atoms_between_A": [["W", 4.482, 3.169, 4.558], ["W", 0.001, 0.001, 4.557], ["W", 2.241, 1.585, 4.558], ["W", -1.493, 5.282, 4.557], ["W", 0.747, 6.866, 4.557], ["W", -3.734, 3.697, 4.558], ["W", -0.747, 2.642, 4.557], ["W", 1.494, 4.226, 4.557], ["W", 3.735, 5.811, 4.557], ["W", 2.99, 3.698, 6.8], ["W", -2.241, 3.17, 6.802], ["W", -0.747, 7.396, 6.8], ["W", -5.228, 4.227, 6.8], ["W", 0.001, 4.755, 6.803], ["W", 5.23, 5.283, 6.803], ["W", 0.75, 2.114, 6.805], ["W", -2.988, 5.811, 6.805], ["W", 2.241, 6.339, 6.806], ["W", 3.74, 5.812, 9.035], ["W", 0.745, 6.869, 9.037], ["W", -1.497, 5.282, 9.038], ["W", 2.243, 1.586, 9.04], ["W", -0.743, 2.642, 9.041], ["W", 1.494, 4.227, 9.041], ["W", 0.006, 0.001, 9.044], ["W", -3.731, 3.699, 9.045], ["W", 4.479, 3.171, 9.046], ["W", 2.245, 6.34, 11.257], ["W", -0.007, 4.761, 11.263], ["W", 2.997, 3.7, 11.27], ["W", -0.757, 7.386, 11.27], ["W", -5.233, 4.23, 11.275], ["W", -2.234, 3.167, 11.276], ["W", 5.241, 5.293, 11.279], ["W", 0.766, 2.119, 11.284], ["W", -2.999, 5.807, 11.298], ["W", 1.491, 4.315, 13.475], ["W", 0.71, 6.851, 13.483], ["W", -3.781, 3.619, 13.511], ["W", 3.773, 5.818, 13.509], ["W", -0.611, 2.648, 13.512], ["W", 6.705, 4.757, 13.534], ["W", 4.505, 3.183, 13.551], ["W", -1.603, 5.259, 13.552], ["W", -4.444, 6.338, 13.622], ["W", 2.374, 6.337, 15.833], ["W", -0.469, 5.259, 15.901], ["W", 0.148, 7.935, 15.904], ["W", 4.669, 4.754, 15.922], ["W", -1.458, 2.645, 15.942], ["W", 1.705, 3.618, 15.947], ["W", 0.88, 1.062, 15.946], ["W", -2.783, 6.851, 15.973], ["W", -3.558, 4.314, 15.983], ["W", 0.929, 5.808, 18.154], ["W", -2.837, 2.118, 18.17], ["W", -0.59, 0.539, 18.174], ["W", 3.162, 4.23, 18.179], ["W", 0.163, 3.167, 18.177], ["W", -1.314, 7.385, 18.182], ["W", -5.067, 3.7, 18.183], ["W", -2.063, 4.761, 18.191], ["W", -4.316, 6.34, 18.196], ["W", 0.172, 7.926, 20.404], ["W", 1.66, 3.7, 20.405], ["W", -3.565, 4.229, 20.409], ["W", -1.328, 2.643, 20.41], ["W", 4.646, 4.756, 20.406], ["W", 2.409, 6.34, 20.41], ["W", -2.816, 6.87, 20.413], ["W", -0.574, 5.283, 20.413], ["W", 0.912, 1.059, 20.416], ["W", -0.578, 0.532, 22.651], ["W", 0.17, 3.173, 22.653], ["W", 0.917, 5.813, 22.65], ["W", -5.061, 3.7, 22.654], ["W", -4.312, 6.342, 22.648], ["W", 3.157, 4.229, 22.654], ["W", -2.82, 2.116, 22.65], ["W", -2.072, 4.757, 22.651], ["W", -1.324, 7.399, 22.654]], "upper_crystal": {"fills_the_heights_above_A": 23.771, "vectors_A": [[2.2408, -1.5845, 0.0], [0.7469, 2.6408, 0.0], [-1.4939, -0.5282, 2.2408]], "atoms_A": [["W", 0.916, 1.06, 20.41]]}}, "run_times": ["r²SCAN relaxation between two leads, in our DFT code (135 atoms): 166 s on 32 vCPUs (AMD EPYC).", "r²SCAN transmission in our DFT code (207 atoms): 9,219 s on 32 vCPUs (Intel Xeon).", "PBEsol transmission in our DFT code (207 atoms): 504 s on one H100.", "LAK transmission in our DFT code (207 atoms): 13,514 s on 32 vCPUs (AMD EPYC 9755).", "PBEsol+SOC transmission in our DFT code (207 atoms): 2,754 s on one H100."]}